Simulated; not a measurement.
{"formula": "MnP4", "space_group": "C2/c", "property": "refractive index and optical absorption", "method": {"name": "r²SCAN by independent particles, moved to HSE06's gap, without excitons, local fields, phonons or spin–orbit coupling", "program": "dft"}, "notes": ["The onsets share the error of HSE06's gap. In our tests on eight compounds of Cr, Fe, Co or Ni without moments, HSE06's gap was always wider than the measured one, by 0.5 to 2.3 eV, about as much as it lay above plain r²SCAN's.", "The remaining notes are on the crystal's structure and ground state.", "The measured crystal that matches it was made under high pressure, and may be only metastable at normal pressure."], "caution": "Some of these results are doubtful; see the notes after them.", "values": {"refractive_index_at_long_wavelengths": 3.74, "electronic_permittivity": 14.0, "refractive_index_at_589_nm": 4.38, "refractive_index_at_589_nm_by_polarisation": {"along b": 4.24, "at 19° from a": 4.33, "at 14° from c": 4.56}, "birefringence_at_long_wavelengths": 0.117, "birefringence_at_589_nm": 0.323, "abbe_number": null, "onset_of_direct_absorption_at_1_per_μm_eV": 1.89, "onset_above_band_gap_eV": 0.25, "onset_of_direct_absorption_at_10_per_μm_eV": 2.49, "direct_absorption_at_589_nm_per_μm": 4.8, "efficiency_of_an_ideal_solar_cell_0.5_μm_thick_by_direct_absorption_percent": 23.8}, "structure": {"cell": {"a": 10.475, "b": 5.084, "c": 21.758, "beta": 94.84}, "sites": [["Mn", "8f", 0.0745, 0.1178, 0.4298], ["Mn", "8f", 0.184, 0.3018, 0.3185], ["P", "8f", 0.0266, 0.0195, 0.33], ["P", "8f", 0.0323, 0.3934, 0.8001], ["P", "8f", 0.076, 0.1714, 0.5367], ["P", "8f", 0.0791, 0.42, 0.0745], ["P", "8f", 0.1605, 0.4893, 0.6692], ["P", "8f", 0.1714, 0.1237, 0.2154], ["P", "8f", 0.2244, 0.1902, 0.9508], ["P", "8f", 0.2295, 0.4079, 0.4165]], "relaxed_in": "r²SCAN", "starting_structure": "a measured one from the Crystallography Open Database"}, "ground_state": {"method": "r²SCAN", "program": "dft", "energy_above_hull_meV_per_atom": 0, "magnetic_order": "none"}, "notes_on_the_results": {"notes": ["The shift to HSE06's gap, of 0.92 eV, is probably set by d or f levels. It would then be false for the other transitions, and this spectrum far from the real one.", "Every transition is moved up by 0.92 eV, which makes the least direct gap 1.65 eV, as in HSE06. That is also its band gap.", "The transition across r²SCAN's least direct gap, at Γ, is weak: its Kane energy 2|p|²/m is 0.10 eV, as a mean over polarisations. That is summed over the 2 transitions within about 0.03 eV of the lowest. The first transition at that point whose mean Kane energy is 1 eV or more lies 1.00 eV higher.", "Some polarisation reaches 1 per μm at 1.82 eV, and at 2.00 eV all of them do, a spread of 0.18 eV. The first polarisation lies along b and the last at 17° from a, 90° apart.", "Up to 9 eV, the mean ε₂, smoothed, has a peak of 24 at 5.6 eV.", "Light of 589 nm lies above the direct gap, so the index there is the real part of a complex one, which we haven't tested and which can change fast with the wavelength. The mean index rises by 0.4676 from 656 to 486 nm, for an Abbe number of 7.2, which doesn't count, since the crystal absorbs at or near those wavelengths.", "Sunlight (AM1.5G) offers 24.2 mA/cm² above the band gap of 1.65 eV, of which a film 500 nm thick on a mirror, with no reflection at its front, absorbs 19.3. With only the radiative loss of a perfect absorber with that gap, a film's efficiency would be 23.8%. That is as uncertain as the absorption near the edge.", "The shift exceeds the gap that it corrects, so the strength of the absorption near the edge is uncertain.", "The remaining notes are on the crystal's structure and ground state.", "At its size, the gap in r²SCAN is typically 20 to 40% too narrow, by our tests, and can be under half the real one."], "on_the_method": {"known_error": "In our test on pyrite, in which so large a shift was set by d levels, this method put the edge of absorption over 1 eV too high."}}, "run_times": {"this_property": ["HSE06 single point with band energies (40 atoms, 36 k-points, bands at 5 k-points): 77 s on 32 vCPUs (AMD EPYC).", "r²SCAN single point with independent-particle optics, 2 runs (40 atoms, 80 k-points): 30 s (1 k-point for the optics, 92 empty bands) and 25 min (162 empty bands) on 16 vCPUs (AMD EPYC).", "Together these used 7.5 vCPU-hours."]}}